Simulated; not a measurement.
{"formula": "Na2HgCdF6", "space_group": "P2_1/c", "property": "orbital make-up of the electronic states", "method": {"name": "r²SCAN, with Löwdin's projections of the states", "program": "our DFT code", "known_error": "In our tests on 61 crystals, our DFT code and VASP agreed within 0.05 eV on a centre and 1 point on a share nine times in ten, but another choice of orbitals often changes a share by 10 to 60% of itself, and typically moves a centre by 0.1 eV, or by 0.3 for an early metal's d and 0.7 for a metal's p."}, "notes": ["Our DFT code projects the states on free atoms' orbitals, made orthogonal by Löwdin's method, and our own script averages over energy, so counts and shares are approximate.", "A shell's centre is the mean energy of the middle 80% of its filled states, over all its element's atoms, and its marks are the means around their 10% and 90% points. Its count includes its share of the bonds, so a formally empty shell has one too.", "What a shell has below the lowest energy that is counted, as in the 2s bands of N, O and F, is left out, so its count can be short.", "In our tests against measurement (in arXiv:1505.05245 and arXiv:2007.11150), r²SCAN put the d states of Zn and Cd 1.6 to 3.2 eV too high.", "Energies are from the valence-band top, and states are counted down to −12 eV, or −17 for Hg 5d and Cd 4d. A shell may have gaps between its marks, so its centre is a mean and needn't be a level. Weight in a distant band can pull a mark far out, and the centre too.", "The shares of the highest filled and the lowest empty state are means over any states that are degenerate with them. Those within 0.3 eV can differ, since a flatter band nearby can outweigh that state.", "These states are calculated without spin–orbit coupling, which would split Hg 5d.", "The remaining notes are on the crystal's structure and ground state.", "The gap of a halide in r²SCAN is typically 25 to 35% too narrow, by our tests."], "caution": "Some of these results are doubtful; see the notes after them.", "structure": {"cell": {"a": 5.754, "b": 5.989, "c": 10.017, "beta": 123.9}, "sites": [["Na", "4e", 0.2218, 0.0523, 0.7275], ["Hg", "2a", 0, 0, 0], ["Cd", "2d", 0.5, 0, 0.5], ["F", "4e", 0.1231, 0.1719, 0.4546], ["F", "4e", 0.219, 0.699, 0.4006], ["F", "4e", 0.4009, 0.0956, 0.2595]], "relaxed_in": "r²SCAN", "starting_structure": "a calculated one from the Alexandria database"}, "values": {"filled_shells": {"Hg 5d": {"electrons_per_atom": 9.9, "centre_eV": -3.94, "lower_mark_eV": -5.1, "upper_mark_eV": -1.1}, "Cd 4d": {"electrons_per_atom": 9.9, "centre_eV": -5.43, "lower_mark_eV": -6.1, "upper_mark_eV": -2.8}, "F 2p": {"electrons_per_atom": 5.8, "centre_eV": -2.33, "lower_mark_eV": -4.6, "upper_mark_eV": -1.0}}, "shares_within_0.3_eV_of_the_valence_band_top_percent": {"F 2p": 66, "Hg 5d": 26, "Cd 4d": 7, "the rest": 1}, "shares_within_0.3_eV_of_the_conduction_band_bottom_percent": {"F 2p": 12, "Hg 5d": 1, "the rest": 88}, "shares_of_the_highest_filled_state_percent": {"F 2p": 66, "Hg 5d": 25, "Cd 4d": 8, "the rest": 1}, "shares_of_the_lowest_empty_state_percent": {"F 2p": 9, "Hg 5d": 1, "the rest": 90}}, "ground_state": {"method": "r²SCAN", "program": "our DFT code", "energy_above_hull_meV_per_atom": 31, "magnetic_order": "none"}, "notes_on_the_results": {"notes": ["The rest of the states lies in shells that aren't named, such as most elements' outer s, or in no orbital, as between the atoms. At the conduction-band bottom it is so large that the named shells are a poor description. Most metals' empty p shells aren't projected on, so their neighbours' counts and shares take in part of that weight."]}, "run_times": {"this_property": ["Our DFT code, r²SCAN single point with density of states (20 atoms, 75 k-points, 700-point k-mesh for the density of states): 34 s on 16 vCPUs (Intel Xeon)."]}}